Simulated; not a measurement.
{"formula": "Ca5Si3", "space_group": "I4/mcm", "property": "phonon spectrum", "method": {"name": "harmonic phonons by finite displacements in r²SCAN", "program": "The DFT code for the forces and phonopy 4.13 for the interpolation, with our own scripts for the force constants and sums", "known_error": "In our tests on crystals that r²SCAN makes metals without moments, the entropy at 298 K was typically 2% from the measured one and at worst 13% too low (13 crystals), the highest optical frequency at Γ, without any longitudinal shift, typically 4% and at worst 14% (14), and the zone's boundary wasn't tested."}, "notes": ["The force constants are from frozen waves at 4 distinct wavevectors, on a superlattice that is at least 15 Å across. The softest waves were calculated again with more k-points.", "The electrons are smeared by 0.15 eV, which weakens any anomaly that comes from the Fermi surface.", "The sums over the modes are given whether or not the crystal survives to each temperature, and leave out anharmonicity, thermal expansion and the electrons' part.", "The k-points can move a metal's low modes far: in our tests a denser mesh raised one by half in one metal, and made a large imaginary one real in another.", "An instability that the Fermi surface causes between the calculated wavevectors could be missed, as could a weak one to a uniform strain.", "The Debye temperature is that of a Debye spectrum with the same mean frequency, and can lie far from the usual one, which rests on the sound waves.", "The dispersion's lines are in the reciprocal axes of the conventional cell, and run from Γ up to the wave that doubles the primitive cell. A point with * is interpolated, which is least sure for the lowest branches, and can make a real mode imaginary.", "Wavevectors q are in the reciprocal axes of the conventional cell."], "caution": "Some of these results are doubtful; see the notes after them.", "values": {"has_imaginary_modes": false, "highest_frequency_cm-1": 387, "optical_frequencies_at_gamma_cm-1": [63, 100, 125, 125, 129, 130, 134, 134, 136, 143, 143, 147, 147, 150, 153, 153, 159, 159, 164, 164, 165, 165, 165, 183, 183, 188, 188, 193, 194, 202, 202, 209, 213, 218, 218, 221, 223, 238, 240, 242, 242, 256, 256, 384, 384], "frequencies_at_zone_boundary_cm-1": {"q = (0, 0, 1)": [39, 61, 61, 80, 113, 113, 131, 131, 131, 134, 135, 144, 144, 147, 149, 150, 151, 153, 162, 162, 167, 167, 168, 168, 170, 170, 173, 173, 183, 186, 191, 194, 194, 200, 200, 202, 207, 207, 221, 227, 237, 240, 240, 260, 260, 261, 384, 387], "q = (1/2, 0, 1/2)": [58, 58, 95, 95, 97, 97, 127, 127, 134, 134, 140, 140, 142, 142, 144, 144, 150, 150, 154, 154, 165, 165, 167, 167, 176, 176, 179, 179, 188, 188, 194, 194, 198, 198, 206, 206, 207, 207, 230, 230, 241, 241, 247, 247, 257, 257, 384, 384], "q = (1/2, 1/2, 0)": [63, 67, 100, 103, 109, 110, 113, 114, 123, 128, 129, 131, 138, 141, 144, 146, 155, 158, 158, 160, 162, 171, 173, 173, 175, 176, 178, 178, 186, 189, 189, 190, 192, 192, 203, 218, 219, 223, 225, 228, 231, 238, 246, 247, 248, 260, 382, 384]}, "dispersion_cm-1": {"(ζ, 0, 0)": {"ζ = 0": [0, 0, 0, 63, 100, 125, 125, 129, 130, 134, 134, 136, 143, 143, 147, 147, 150, 153, 153, 159, 159, 164, 164, 165, 165, 165, 183, 183, 188, 188, 193, 194, 202, 202, 209, 213, 218, 218, 221, 223, 238, 240, 242, 242, 256, 256, 384, 384], "ζ = 1/2*": [54, 61, 90, 96, 103, 104, 122, 125, 127, 135, 136, 138, 142, 143, 144, 146, 149, 153, 154, 160, 161, 169, 173, 173, 174, 174, 179, 182, 183, 186, 191, 195, 198, 199, 202, 202, 210, 211, 228, 233, 234, 246, 247, 250, 255, 256, 384, 385], "ζ = 1": [39, 61, 61, 80, 113, 113, 131, 131, 131, 134, 135, 144, 144, 147, 149, 150, 151, 153, 162, 162, 167, 167, 168, 168, 170, 170, 173, 173, 183, 186, 191, 194, 194, 200, 200, 202, 207, 207, 221, 227, 237, 240, 240, 260, 260, 261, 384, 387]}, "(ζ, ζ, 0)": {"ζ = 0": [0, 0, 0, 63, 100, 125, 125, 129, 130, 134, 134, 136, 143, 143, 147, 147, 150, 153, 153, 159, 159, 164, 164, 165, 165, 165, 183, 183, 188, 188, 193, 194, 202, 202, 209, 213, 218, 218, 221, 223, 238, 240, 242, 242, 256, 256, 384, 384], "ζ = 1/4*": [55, 60, 63, 92, 97, 114, 114, 123, 128, 130, 133, 136, 139, 142, 146, 148, 152, 156, 157, 159, 161, 164, 164, 167, 178, 179, 182, 182, 182, 184, 191, 191, 196, 200, 207, 210, 221, 224, 226, 231, 236, 237, 237, 248, 254, 255, 383, 384], "ζ = 1/2": [63, 67, 100, 103, 109, 110, 113, 114, 123, 128, 129, 131, 138, 141, 144, 146, 155, 158, 158, 160, 162, 171, 173, 173, 175, 176, 178, 178, 186, 189, 189, 190, 192, 192, 203, 218, 219, 223, 225, 228, 231, 238, 246, 247, 248, 260, 382, 384]}, "(0, 0, ζ)": {"ζ = 0": [0, 0, 0, 63, 100, 125, 125, 129, 130, 134, 134, 136, 143, 143, 147, 147, 150, 153, 153, 159, 159, 164, 164, 165, 165, 165, 183, 183, 188, 188, 193, 194, 202, 202, 209, 213, 218, 218, 221, 223, 238, 240, 242, 242, 256, 256, 384, 384], "ζ = 1/2*": [39, 39, 51, 55, 114, 123, 123, 130, 132, 132, 135, 137, 139, 139, 149, 152, 154, 154, 156, 158, 164, 164, 165, 168, 172, 172, 179, 179, 185, 189, 190, 190, 199, 200, 200, 206, 214, 214, 222, 225, 237, 241, 241, 253, 258, 258, 384, 385], "ζ = 1": [39, 61, 61, 80, 113, 113, 131, 131, 131, 134, 135, 144, 144, 147, 149, 150, 151, 153, 162, 162, 167, 167, 168, 168, 170, 170, 173, 173, 183, 186, 191, 194, 194, 200, 200, 202, 207, 207, 221, 227, 237, 240, 240, 260, 260, 261, 384, 387]}}, "density_of_states": {"bin_width_cm-1": 20, "percent_of_modes": [0, 0, 3, 2, 3, 5, 13, 14, 15, 14, 9, 8, 9, 0, 0, 0, 0, 0, 0, 4]}, "mean_frequency_cm-1": 178, "mean_frequency_by_element_cm-1": {"Ca": 157, "Si": 212}, "debye_temperature_of_the_mean_frequency_K": 341, "widest_gap_cm-1": 119, "branch_groups": [{"branches": 46, "range_cm-1": [0, 263], "kinetic_energy_percent": {"Ca": 65, "Si": 35}}, {"branches": 2, "range_cm-1": [382, 387], "kinetic_energy_percent": {"Si": 98}}], "zero_point_energy_meV_per_atom": 33.1, "vibrational_free_energy_meV_per_atom": {"50 K": 33, "100 K": 30, "200 K": 13, "298 K": -15, "600 K": -142, "1000 K": -370}, "vibrational_entropy_J_per_K_mol_atoms": {"50 K": 2.2, "100 K": 9.4, "200 K": 22.4, "298 K": 31.4, "600 K": 48.2, "1000 K": 60.8}, "isochoric_heat_capacity_J_per_K_mol_atoms": {"50 K": 5.7, "100 K": 15.0, "200 K": 21.6, "298 K": 23.3, "600 K": 24.5, "1000 K": 24.8}, "isochoric_specific_heat_at_298_K_J_per_g_K": 0.655, "mean_on_site_force_constant_N_per_m": {"Ca": 64, "Si": 84}, "rms_displacement_along_one_axis_at_298_K_Å": {"Ca": 0.11, "Si": 0.099}, "rms_displacement_along_one_axis_at_0_K_Å": {"Ca": 0.055, "Si": 0.057}, "rms_displacement_by_axis_at_298_K_Å": {"Ca": {"c": 0.122, "perpendicular to c": 0.104}, "Si": {"c": 0.109, "perpendicular to c": 0.094}}}, "structure": {"cell": {"a": 7.644, "c": 14.757}, "sites": [["Ca", "4c", 0, 0, 0], ["Ca", "16l", 0.181, 0.681, 0.1391], ["Si", "4a", 0, 0, 0.25], ["Si", "8h", 0.3879, 0.8879, 0]], "relaxed_in": "r²SCAN", "starting_structure": "a measured one from the Crystallography Open Database"}, "ground_state": {"method": "r²SCAN", "program": "dft", "energy_above_hull_meV_per_atom": 0, "magnetic_order": "none"}, "notes_on_the_results": {"notes": ["The zone's boundary is listed only where a wave doubles the cell. The softest mode there has 93% of its kinetic energy on Ca. Ca moves furthest.", "It's calculated as a metal, without LO–TO splitting, so if the real crystal has a gap, the top of each band of modes may be too low."]}, "run_times": {"this_property": ["r²SCAN single point (16 atoms, 128 k-points): 22 s on 4 vCPUs (AMD EPYC).", "r²SCAN single point, 40 runs: from 16 s (16 atoms, 8×8×8 k-mesh) to 3.1 min (32 atoms, 256 k-points) on 16 vCPUs (AMD EPYC), summing to 37 min.", "phonopy, phonon spectrum and thermal properties from given force constants (16 atoms): 2 s on 4 vCPUs (AMD EPYC).", "phonopy, phonon density of states from given force constants (16 atoms): 1 s on 4 vCPUs (AMD EPYC).", "phonopy, phonon dispersion from given force constants (16 atoms): 2 s on 4 vCPUs (AMD EPYC).", "Together these used 9.8 vCPU-hours."]}}